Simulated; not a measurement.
{"formula": "Nb2Si", "space_group": "Pnma", "property": "plasma frequency and Fermi velocity", "method": {"name": "r²SCAN", "program": "The DFT code and BoltzTraP2 26.3.1", "known_error": "In our tests on 28 metals, its plasma frequencies missed the measured ones by 13% in the median and were mostly too high, most of all in the magnets Fe and FeSn, at 1.7 and 2.6 times the measured."}, "notes": ["BoltzTraP2 interpolated the bands from 450 irreducible k-points. The sums over the Fermi surface are at 300 K, without spin–orbit coupling. The plasma frequency is Drude's, unscreened. All electrons are taken to have one mean free path λ, which isn't calculated. Correlations that make electrons heavier are left out."], "structure": {"cell": {"a": 6.756, "b": 3.504, "c": 8.362}, "sites": [["Nb", "4c", 0.0428, 0.25, 0.1702], ["Nb", "4c", 0.1383, 0.25, 0.5625], ["Si", "4c", 0.2487, 0.25, 0.8596]], "relaxed_in": "r²SCAN", "starting_structure": "a calculated one from the Open Quantum Materials Database"}, "values": {"plasma_frequency_eV": 3.36, "rms_fermi_velocity_1e5_m_per_s": 4.54, "resistivity_times_mean_free_path_1e-16_ohm_m2": 20.7, "lowest_plasma_frequency_eV": 2.9, "highest_plasma_frequency_eV": 3.59, "resistivity_times_mean_free_path_along_best_axis_1e-16_ohm_m2": 18.4, "resistivity_times_mean_free_path_along_worst_axis_1e-16_ohm_m2": 26.2}, "ground_state": {"method": "r²SCAN", "program": "dft", "energy_above_hull_meV_per_atom": 10, "magnetic_order": "none"}, "notes_on_the_results": {"notes": ["The plasma frequency is 3.59 eV along a, 3.55 along c and 2.90 along b, with a root mean square of 3.36. On their own k-mesh, these sums have 0.35 states per eV and atom at the Fermi level.", "The resistivity times λ is 18.4 × 10⁻¹⁶ Ω m² along a, 19.1 along c and 26.2 along b, with a harmonic mean of 20.7."]}, "run_times": {"this_property": ["r²SCAN single point with band energies, 5 runs (12 atoms, 240 k-points): from 8 s (bands at 75 k-points) to 17 s (bands at 450 k-points) on 16 vCPUs, summing to 64 s.", "BoltzTraP2, band interpolation and Boltzmann transport, 3 runs (12 atoms, 7 bands): from 4 s (75 irreducible k-points) to 6 s (450 irreducible k-points) on 4 vCPUs (AMD EPYC), summing to 15 s.", "Together these used 18 vCPU-minutes."]}}